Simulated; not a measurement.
{"material": "amorphous Si₅₃Zr₂₁La₁₄P₁₂ oxide", "nominal_atomic_percent": {"La": 4.68, "O": 66.56, "P": 4.01, "Si": 17.73, "Zr": 7.02}, "how_its_cells_were_made": "The learned potential PET-MAD-S 1.6 cooled 6 melts of about 100 atoms (starting temperature 3800 to 4200 K) at 84 to 92 K/ps, with its pressure corrected to DFT's, to 45% of their starting temperature, and then to 300 K in a few ps. VASP, in r²SCAN+rVV10 without spin, then relaxed each glass's atoms and volume at 0 K. Springs kept the hot anions from pairing. So fast a quench leaves more disorder than a real glass has, and the composition may really crystallise or unmix.", "cells": 6, "density": {"method": "The volume that VASP's r²SCAN+rVV10 gave after the learned potential's quench.", "known_error": "It was 4% from the measured density (root mean square) in 45 oxide glasses and dense films.", "g_per_cm3": 3.51}, "thermal_conductivity": {"method": "Calculated by the harmonic theory of Allen and Feldman, in r²SCAN+rVV10 without spin, by our plane-wave PAW DFT code. That relaxed each cell's atoms again at its volume, to 0.003 eV/Å, and found its force constants by perturbation theory, at 500 eV and Γ. They were interpolated to 4×4×4 wavevectors, with the long-ranged forces of the Born charges. A mode's diffusivity sums its couplings to the others by the heat flux, and we gave that sum's delta function a Gaussian's standard deviation of 1.3 to 1.4 meV, which is four spacings of the lower half of the modes. The modes have Bose–Einstein statistics, and the structure is frozen at every temperature. Anharmonicity, the long free paths of sound waves, any electrons' heat and a film's interfaces are left out.", "known_error": "It usually reads low, and it failed its check on films. For about 55 bulk oxide glasses at room temperature, it gave a median 0.8 of the measured value, and 0.65 to 1.1 for eight in ten. About a quarter of those were measured as diffusivities, which we multiplied by our own heat capacities. For 19 oxide and nitride films the median was 0.8 too, but that range was 0.5 to 1.6, and it predicted the changes between one laboratory's films no better than assuming none. In–Zn and In–Ga–Zn oxides read 0.45 to 0.75, and no oxide of Hf or Zr could be checked. Other temperatures are nearly unchecked, and the cold values can be much lower still, as Si₃N₄'s was at 100 K.", "numerical_tests": "In tests on three to fourteen oxide cells each, other k-points, a higher cutoff or HSE06 moved the value at 300 K by under 2%. Twice the atoms moved Al₂O₃'s by 2%, and SiO₂'s by −1 ± 8%. VASP's force constants, with our own sum, agreed within 3% in two cells.", "cautions": ["Some of these results are doubtful; see the notes after them."], "at_300_k_w_per_m_k": 0.654, "its_standard_error_over_the_cells": 0.02, "by_cell_at_300_k_w_per_m_k": {"1": 0.637, "2": 0.659, "3": 0.589, "4": 0.725, "5": 0.639, "6": 0.677}, "thermal_diffusivity_at_300_k_mm2_per_s": 0.341, "by_temperature_w_per_m_k": {"100 K": 0.363, "150 K": 0.477, "200 K": 0.555, "250 K": 0.612, "300 K": 0.654, "400 K": 0.715, "500 K": 0.754, "600 K": 0.78}, "notes_on_the_results": {"cautions": ["In cells 1 and 6, some interpolated modes away from Γ are imaginary, and are left out."]}}, "minimum_thermal_conductivity": {"method": "Cahill and Pohl's formula, for comparison, with the speeds of sound from Voigt's averages of VASP's r²SCAN+rVV10 elastic constants. For those a learned potential proposed how the ions follow a strain.", "known_error": "For about 75 oxides and nitrides, the value at 300 K was a median 1.0 times the measured one, and 0.7 to 1.6 for eight in ten. Such cells' Young's moduli average about a fifth under the measured ones, so the speeds are probably a tenth low.", "longitudinal_and_transverse_speeds_km_per_s": [5.04, 2.84], "at_300_k_w_per_m_k": 0.92, "at_high_temperature_w_per_m_k": 1.0}, "thermodynamics": {"method": "Our harmonic sums over the same r²SCAN+rVV10 modes of our DFT code, at constant volume.", "known_error": "They weren't checked against measurements. They leave out anharmonicity, expansion, the glass transition and the configurational entropy.", "heat_capacity_j_per_g_k": {"100 K": 0.219, "150 K": 0.329, "200 K": 0.417, "250 K": 0.488, "300 K": 0.546, "400 K": 0.632, "500 K": 0.688, "600 K": 0.726}, "vibrational_entropy_at_300_k_j_per_k_and_mole_of_atoms": 16.8, "zero_point_energy_mev_per_atom": 91.0}, "vibrations": {"method": "Our sums over the same harmonic r²SCAN+rVV10 modes and Allen–Feldman diffusivities of our DFT code, with the cells pooled. A participation ratio is 1 where all atoms share a mode's energy equally.", "known_error": "They weren't checked against measurements. In four cells of various glasses, VASP's wavenumbers agreed within about 5 cm⁻¹ (root mean square). So small a cell describes the lowest band poorly, and overstates a localised mode's participation ratio.", "columns": ["per cent of the modes", "their mean diffusivity in mm²/s", "per cent of the conductivity at 300 K", "their mean participation ratio at Γ", "per cent of the infrared intensity at Γ, by the Born charges of every cell"], "by_wavenumber_per_cm": {"0 to 100": [8.1, 0.686, 24.6, 0.25, 0.6], "100 to 200": [14.8, 0.455, 29.1, 0.39, 2.7], "200 to 300": [13.7, 0.316, 17.4, 0.4, 5.7], "300 to 400": [12.6, 0.257, 11.7, 0.37, 7.9], "400 to 500": [10.9, 0.231, 7.8, 0.36, 9.4], "500 to 600": [8.9, 0.171, 4.0, 0.29, 6.0], "600 to 700": [4.2, 0.119, 1.1, 0.2, 3.6], "700 to 800": [4.5, 0.125, 0.9, 0.18, 4.7], "800 to 900": [3.7, 0.088, 0.4, 0.11, 8.7], "900 to 1000": [6.6, 0.149, 1.0, 0.15, 20.5], "1000 to 1100": [7.3, 0.236, 1.3, 0.19, 20.1], "1100 to 1200": [3.8, 0.245, 0.5, 0.14, 7.8], "1200 to 1300": [0.9, 0.199, 0.1, 0.05, 2.5]}}, "dielectric_response": {"method": "Perturbation theory in r²SCAN+rVV10 by our DFT code, on a shifted 2×2×2 mesh, with the ions' part from the harmonic modes at Γ. One soft mode can dominate that part in a cell, so these are medians over every cell.", "known_error": "These weren't themselves checked against measurements. In 356 oxide cells both constants were a median 2% above those of a method in VASP, whose static constant erred by about 25% against measured oxides. That one was 1.6 to 1.8 times too high for five of nine films with much La or Zr, and only 0.4 to 0.6 of the four highest measured constants, those of Nb₂O₅, SrTa₂O₆, LaLuO₃ and a bismuth borate.", "electronic_dielectric_constant": 2.87, "static_dielectric_constant": 9.46, "mean_born_charges_e": {"La": 4.02, "O": -1.9, "P": 3.7, "Si": 3.4, "Zr": 4.63}}, "run_times": ["r²SCAN+rVV10 relaxation, perturbation theory with a field and Allen–Feldman sums in our DFT code, 6 runs (96 to 104 atoms): 407 to 657 s each on 16 vCPUs (AMD EPYC)."]}